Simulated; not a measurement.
{"formula": "MgSc2Nb3N6", "space_group": "C2/m", "property": "electric field gradients and quadrupole couplings", "method": {"name": "r²SCAN", "program": "dft", "known_error": "In our tests on 74 crystals, 83 quadrupole couplings of various elements lay typically 10% from the measured ones, and within 25% four times in five, though small ones can be far off."}, "notes": ["The gradients are for atoms at rest. Vzz is the tensor's principal value of largest size. A coupling is the size of eQVzz/h, for the isotope's tabulated quadrupole moment Q (Stone, IAEA, INDC(NDS)-0833, 2021). A site's number counts its element's sites in the structure's order."], "caution": "Some of these results are doubtful; see the notes after them.", "structure": {"cell": {"a": 13.756, "b": 3.101, "c": 6.273, "beta": 105.4}, "sites": [["Mg", "2a", 0, 0, 0], ["Sc", "4i", 0.3363, 0, 0.6736], ["Nb", "2c", 0, 0, 0.5], ["Nb", "4i", 0.3428, 0, 0.1846], ["N", "4i", 0.1694, 0, 0.0717], ["N", "4i", 0.1694, 0, 0.5816], ["N", "4i", 0.4998, 0, 0.2432]], "relaxed_in": "r²SCAN", "starting_structure": "a calculated one from the Alexandria database"}, "values": {"sites": {"Mg": {"Vzz_1e21_V_per_m2": 0.47, "asymmetry": 0.61, "isotope": "25Mg", "quadrupole_coupling_size_MHz": 2.25, "highest_NQR_line_MHz": 0.636}, "Sc": {"Vzz_1e21_V_per_m2": -0.61, "asymmetry": 0.08, "isotope": "45Sc", "quadrupole_coupling_size_MHz": 3.25, "highest_NQR_line_MHz": 0.696}, "Nb1": {"Vzz_1e21_V_per_m2": -4.5, "asymmetry": 0.02, "Vzz_axis": "at 73° to its shortest bond (to N)", "isotope": "93Nb", "quadrupole_coupling_size_MHz": 34.9, "highest_NQR_line_MHz": 5.81}, "Nb2": {"Vzz_1e21_V_per_m2": -3.25, "asymmetry": 0.8, "Vzz_axis": "at 51° to its shortest bond (to N)", "isotope": "93Nb", "quadrupole_coupling_size_MHz": 25.1, "highest_NQR_line_MHz": 3.96}, "N1": {"Vzz_1e21_V_per_m2": -0.27, "asymmetry": 0.64, "isotope": "14N", "quadrupole_coupling_size_MHz": 0.133, "highest_NQR_line_MHz": 0.121}, "N2": {"Vzz_1e21_V_per_m2": 1.17, "asymmetry": 0.2, "isotope": "14N", "quadrupole_coupling_size_MHz": 0.578, "highest_NQR_line_MHz": 0.462}, "N3": {"Vzz_1e21_V_per_m2": -2.15, "asymmetry": 0.05, "isotope": "14N", "quadrupole_coupling_size_MHz": 1.06, "highest_NQR_line_MHz": 0.808}}}, "ground_state": {"method": "r²SCAN", "program": "dft", "energy_above_hull_meV_per_atom": 110, "magnetic_order": "none"}, "notes_on_the_results": {"notes": ["By Löwdin's projections, Nb1's d orbitals hold 3.96 electrons, and dxy + dx²−y² − (dxz + dyz)/2 − dz² is −0.26, with z along the axis of Vzz; Nb2's d orbitals hold 3.73 electrons, and dxy + dx²−y² − (dxz + dyz)/2 − dz² is −0.08, with z along the axis of Vzz. These counts move charge from anions to cations, so they compare only between sites with like neighbours, and to about 0.03 electron. A positive imbalance makes Vzz more positive, but uneven p orbitals, which aren't counted, often outweigh it.", "At Mg, Sc, N1, N2 and N3, a coarser mesh of k-points may change the gradient by up to a quarter, or by 0.04 × 10²¹ V/m² where it is small.", "Where the asymmetry is near 1, Vzz's sign and axis say little."]}, "run_times": {"this_property": ["r²SCAN single point with electric field gradients, 2 runs (12 atoms): 10 s (1,440 k-points) and 14 s (756 k-points) on 16 vCPUs.", "r²SCAN single point (12 atoms, 756 k-points): 16 s on 16 vCPUs (Intel Xeon).", "Together these used 11 vCPU-minutes."]}}